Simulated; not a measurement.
{"formula": "Sc4PS3", "space_group": "Pm-3m", "property": "plasma frequency and Fermi velocity", "method": {"name": "r²SCAN", "program": "The DFT code and BoltzTraP2 26.3.1", "known_error": "In our tests on 28 metals, its plasma frequencies missed the measured ones by 13% in the median and were mostly too high, most of all in the magnets Fe and FeSn, at 1.7 and 2.6 times the measured."}, "notes": ["BoltzTraP2 interpolated the bands from 146 irreducible k-points. The sums over the Fermi surface are at 300 K, without spin–orbit coupling. The plasma frequency is Drude's, unscreened. All electrons are taken to have one mean free path λ, which isn't calculated. Correlations that make electrons heavier are left out."], "values": {"plasma_frequency_eV": 5.54, "rms_fermi_velocity_1e5_m_per_s": 6.87, "resistivity_times_mean_free_path_1e-16_ohm_m2": 11.3}, "structure": {"cell": {"a": 5.234}, "sites": [["Sc", "1a", 0, 0, 0], ["Sc", "3c", 0, 0.5, 0.5], ["P", "1b", 0.5, 0.5, 0.5], ["S", "3d", 0.5, 0, 0]], "relaxed_in": "r²SCAN", "starting_structure": "a calculated one from the Alexandria database"}, "ground_state": {"method": "r²SCAN", "program": "dft", "energy_above_hull_meV_per_atom": 5, "magnetic_order": "none"}, "notes_on_the_results": {"notes": ["On their own k-mesh, these sums have 0.45 states per eV and atom at the Fermi level."]}, "run_times": {"this_property": ["r²SCAN single point with band energies, 3 runs (8 atoms, 500 k-points): from 9 s (bands at 28 k-points) to 13 s (bands at 146 k-points) on 4 vCPUs (AMD EPYC), summing to 34 s.", "r²SCAN single point with band energies, 2 runs (8 atoms, 500 k-points, bands at 320 k-points): 9 to 16 s each on 16 vCPUs.", "BoltzTraP2, band interpolation and Boltzmann transport, 3 runs (8 atoms, 8 bands): from 9 s (28 irreducible k-points) to 11 s (70 irreducible k-points) on 4 vCPUs (Intel Xeon), summing to 29 s.", "Together these used 11 vCPU-minutes."]}}